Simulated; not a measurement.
{"series": "Wet etching of Ti(OH)₃–NHTi(OH)₃, with 3 further water molecules", "what_changes": "the etchant", "about": "These values are gathered from the members' own records, and the series may have further members that aren't given here. A pair of members is compared in the methods that have both. The methods disagree on it if two put it in opposite orders, each by more than any stated margin, and it's otherwise too close to tell if one is within that margin. Signs are counted likewise. A percentage is null where the mean size is within the margin. Agreement between methods doesn't show that they're right.", "quantities": [{"quantity": "the free-energy barrier at 25 °C, in kJ/mol, as the largest rise from the separate reactants, their complex or an intermediate", "methods_and_checks": ["Each cluster is a free molecule, whose name gives the bond that breaks after a dash, or as atoms 1 and 2 of its SMILES, and one step's rate isn't a film's etch rate. The functionals' values are def2-TZVPD single points by PySCF 2.15.1, in SMD water unless another continuum is named, on B3LYP-D4's structures, which a learned potential proposed, and with B3LYP-D4's vibrations. Any CCSD(T) is Psi4 1.11's DLPNO, with MP2's correction to the basis limit and ωB97M-V's solvation. The separate reactants are the cluster alone, and the etchant with its waters, each at 1 mol/L but for water, which is pure. Every method's barrier is along the path whose top is the lowest found by ωB97M-V, though it may start from a minimum beside that path, and every method's highest free energy is on that same path, which needn't be the lowest by the other methods. These calculations missed their check against measurements. ωB97M-V's barriers are 13 kJ/mol (17%) off on average for molecules in water, and order 49 of 53 clearly different pairs rightly, but its differences are about as far off as the measured ones are large. Against films' etch rates it's 27 kJ/mol (30%) off for Si, Ge and their compounds, and 44 (54%) too low for metals' oxides. It orders only 24 of 35 clear pairs of films rightly, and wrongly makes nitride faster than silica in dilute HF, and Ge slower than Si in H₂O₂.", "A metal starts with at most four neighbours here, fewer than it has in many solids, and so may react far more easily than its film. Its levels include its uptake of water, which is taken to be fast, so they aren't like for like with a nonmetal's. It can take up only the case's own few waters, which it shares with any second metal, so it may still have too few.", {"for": ["OH⁻", "H₃O⁺ (hydrolysis)", "water, helped by NH₃"], "about": "Water's own path also runs in such a bath, so a barrier above water's doesn't mean that this etchant slows the step."}, {"for": ["two HF", "HF₂⁻ with NH₄⁺", "H₂SO₄", "HCl", "HBr"], "about": "The etchant's parts start together, and the cost of bringing them together from a dilute bath is left out."}], "members": [{"member": "water", "note": "Hydrolysis. The cluster's form has NH₂(Ti)(Ti) and O(Ti) in place of the named form's NH(Ti)(Ti) and OH(Ti), since none was found that is clearly lower by ωB97M-V.", "ωB97M-V": 13.8, "PBE0-D3(BJ)": 22.7, "r²SCAN-D4": 14.5, "LC-ωPBE-D3(BJ)": 21.9, "ωB97M-V in C-PCM": 7.9}, {"member": "OH⁻", "note": "Hydrolysis. The cluster's form has NH₂(Ti)(Ti) and O(Ti) in place of the named form's NH(Ti)(Ti) and OH(Ti), since none was found that is clearly lower by ωB97M-V.", "ωB97M-V": 17.6, "PBE0-D3(BJ)": 6.4, "r²SCAN-D4": 8.2, "LC-ωPBE-D3(BJ)": 21.1, "ωB97M-V in C-PCM": 10.4}, {"member": "H₃O⁺ (hydrolysis)", "note": "Hydrolysis. The cluster's form has NH₂(Ti)(Ti) and O(Ti) in place of the named form's NH(Ti)(Ti) and OH(Ti), since none was found that is clearly lower by ωB97M-V. Its record lists a doubt.", "ωB97M-V": 30.2, "PBE0-D3(BJ)": 26.0, "r²SCAN-D4": 27.8, "LC-ωPBE-D3(BJ)": 29.7, "ωB97M-V in C-PCM": 31.5}, {"member": "HF", "note": "Binding first. The cluster's form has NH₂(Ti)(Ti) and O(Ti) in place of the named form's NH(Ti)(Ti) and OH(Ti), since none was found that is clearly lower by ωB97M-V. Its record lists a doubt.", "ωB97M-V": 25.4, "PBE0-D3(BJ)": 17.2, "r²SCAN-D4": 22.6, "LC-ωPBE-D3(BJ)": 26.0, "ωB97M-V in C-PCM": 23.3}, {"member": "F⁻", "note": "Binding first. The cluster's form has NH₂(Ti)(Ti) and O(Ti) in place of the named form's NH(Ti)(Ti) and OH(Ti), since none was found that is clearly lower by ωB97M-V.", "ωB97M-V": 24.8, "PBE0-D3(BJ)": 22.8, "r²SCAN-D4": 20.7, "LC-ωPBE-D3(BJ)": 31.1, "ωB97M-V in C-PCM": 23.7}, {"member": "HF₂⁻", "note": "Binding first. The cluster's form has NH₂(Ti)(Ti) and O(Ti) in place of the named form's NH(Ti)(Ti) and OH(Ti), since none was found that is clearly lower by ωB97M-V.", "ωB97M-V": 17.3, "PBE0-D3(BJ)": 12.3, "r²SCAN-D4": 9.4, "LC-ωPBE-D3(BJ)": 21.8, "ωB97M-V in C-PCM": 17.9}, {"member": "two HF", "note": "Binding first. Its zero leaves out the coming together of HF and HF from a dilute bath, whose free energy is +4 kJ/mol by ωB97M-V at 1 mol/L, from three waters round each. The cluster's form has NH₂(Ti)(Ti) and O(Ti) in place of the named form's NH(Ti)(Ti) and OH(Ti), since none was found that is clearly lower by ωB97M-V.", "ωB97M-V": 33.5, "PBE0-D3(BJ)": 33.8, "r²SCAN-D4": 31.8, "LC-ωPBE-D3(BJ)": 40.5, "ωB97M-V in C-PCM": 26.8}, {"member": "HF₂⁻ with NH₄⁺", "note": "Binding first. Its zero leaves out the coming together of HF₂⁻ and NH₄⁺ from a dilute bath, whose free energy is +11 kJ/mol by ωB97M-V at 1 mol/L, from three waters round each. The cluster's form has NH₂(Ti)(Ti) and O(Ti) in place of the named form's NH(Ti)(Ti) and OH(Ti), since none was found that is clearly lower by ωB97M-V. Its record lists a doubt.", "ωB97M-V": 23.5, "PBE0-D3(BJ)": 25.2, "r²SCAN-D4": 23.2, "LC-ωPBE-D3(BJ)": 29.0, "ωB97M-V in C-PCM": 27.1}, {"member": "H₃PO₄", "note": "Binding first. The cluster's form has NH₂(Ti)(Ti) and O(Ti) in place of the named form's NH(Ti)(Ti) and OH(Ti), since none was found that is clearly lower by ωB97M-V. Its record lists a doubt.", "ωB97M-V": 48.1, "PBE0-D3(BJ)": 44.3, "r²SCAN-D4": 48.0, "LC-ωPBE-D3(BJ)": 45.2, "ωB97M-V in C-PCM": 56.7}, {"member": "H₂PO₄⁻", "note": "Binding first. The cluster's form has NH₂(Ti)(Ti) and O(Ti) in place of the named form's NH(Ti)(Ti) and OH(Ti), since none was found that is clearly lower by ωB97M-V. Its record lists a doubt.", "ωB97M-V": 36.3, "PBE0-D3(BJ)": 23.7, "r²SCAN-D4": 30.2, "LC-ωPBE-D3(BJ)": 38.0, "ωB97M-V in C-PCM": 39.9}, {"member": "H₂SO₄", "note": "Binding first. Its zero leaves out the coming together of HSO₄⁻ and H₃O⁺ from a dilute bath, whose free energy is +21 kJ/mol by ωB97M-V at 1 mol/L, from three waters round each. The cluster's form has NH₂(Ti)(Ti) and O(Ti) in place of the named form's NH(Ti)(Ti) and OH(Ti), since none was found that is clearly lower by ωB97M-V.", "ωB97M-V": 29.5, "PBE0-D3(BJ)": 34.6, "r²SCAN-D4": 27.0, "LC-ωPBE-D3(BJ)": 36.8, "ωB97M-V in C-PCM": 28.9}, {"member": "HCl", "note": "Binding first. Its zero leaves out the coming together of Cl⁻ and H₃O⁺ from a dilute bath, whose free energy is +22 kJ/mol by ωB97M-V at 1 mol/L, from three waters round each. The cluster's form has NH₂(Ti)(Ti) and O(Ti) in place of the named form's NH(Ti)(Ti) and OH(Ti), since none was found that is clearly lower by ωB97M-V. Its record lists a doubt.", "ωB97M-V": 25.0, "PBE0-D3(BJ)": 19.6, "r²SCAN-D4": 22.5, "LC-ωPBE-D3(BJ)": 26.6, "ωB97M-V in C-PCM": 25.1}, {"member": "HBr", "note": "Binding first. Its zero leaves out the coming together of Br⁻ and H₃O⁺ from a dilute bath, whose free energy is +25 kJ/mol by ωB97M-V at 1 mol/L, from three waters round each. The cluster's form has NH₂(Ti)(Ti) and O(Ti) in place of the named form's NH(Ti)(Ti) and OH(Ti), since none was found that is clearly lower by ωB97M-V. Its record lists a doubt.", "ωB97M-V": 32.5, "PBE0-D3(BJ)": 26.7, "r²SCAN-D4": 28.6, "LC-ωPBE-D3(BJ)": 30.6, "ωB97M-V in C-PCM": 30.4}, {"member": "Cl⁻", "note": "Binding first. The cluster's form has NH₂(Ti)(Ti) and O(Ti) in place of the named form's NH(Ti)(Ti) and OH(Ti), since none was found that is clearly lower by ωB97M-V.", "ωB97M-V": 33.0, "PBE0-D3(BJ)": 28.7, "r²SCAN-D4": 22.0, "LC-ωPBE-D3(BJ)": 37.6, "ωB97M-V in C-PCM": 30.7}, {"member": "NH₃", "note": "Binding first. The cluster's form has NH₂(Ti)(Ti) and O(Ti) in place of the named form's NH(Ti)(Ti) and OH(Ti), since none was found that is clearly lower by ωB97M-V.", "ωB97M-V": 24.8, "PBE0-D3(BJ)": 33.8, "r²SCAN-D4": 29.9, "LC-ωPBE-D3(BJ)": 35.2, "ωB97M-V in C-PCM": 21.2}, {"member": "water, helped by NH₃", "note": "Hydrolysis. The cluster's form has NH₂(Ti)(Ti) and O(Ti) in place of the named form's NH(Ti)(Ti) and OH(Ti), since none was found that is clearly lower by ωB97M-V.", "ωB97M-V": 16.2, "PBE0-D3(BJ)": 21.7, "r²SCAN-D4": 11.7, "LC-ωPBE-D3(BJ)": 24.0, "ωB97M-V in C-PCM": 6.4}, {"member": "NH₂OH, by its O", "note": "Binding first. The cluster's form has NH₂(Ti)(Ti) and O(Ti) in place of the named form's NH(Ti)(Ti) and OH(Ti), since none was found that is clearly lower by ωB97M-V. Its record lists a doubt.", "ωB97M-V": 18.5, "PBE0-D3(BJ)": 15.4, "r²SCAN-D4": 15.0, "LC-ωPBE-D3(BJ)": 22.0, "ωB97M-V in C-PCM": 23.8}, {"member": "HO₂⁻, keeping its O–O bond", "note": "Binding first. The cluster's form has NH₂(Ti)(Ti) and O(Ti) in place of the named form's NH(Ti)(Ti) and OH(Ti), since none was found that is clearly lower by ωB97M-V.", "ωB97M-V": 24.7, "PBE0-D3(BJ)": 23.6, "r²SCAN-D4": 20.4, "LC-ωPBE-D3(BJ)": 32.3, "ωB97M-V in C-PCM": 15.5}, {"member": "H₂O₂, keeping its O–O bond", "note": "Binding first. The cluster's form has NH₂(Ti)(Ti) and O(Ti) in place of the named form's NH(Ti)(Ti) and OH(Ti), since none was found that is clearly lower by ωB97M-V.", "ωB97M-V": 31.6, "PBE0-D3(BJ)": 32.2, "r²SCAN-D4": 28.8, "LC-ωPBE-D3(BJ)": 35.6, "ωB97M-V in C-PCM": 23.0}, {"member": "acetic acid", "note": "Binding first. The cluster's form has NH₂(Ti)(Ti) and O(Ti) in place of the named form's NH(Ti)(Ti) and OH(Ti), since none was found that is clearly lower by ωB97M-V.", "ωB97M-V": 25.6, "PBE0-D3(BJ)": 16.2, "r²SCAN-D4": 19.8, "LC-ωPBE-D3(BJ)": 24.2, "ωB97M-V in C-PCM": 27.4}, {"member": "oxalic acid", "note": "Binding first. The cluster's form has NH₂(Ti)(Ti) and O(Ti) in place of the named form's NH(Ti)(Ti) and OH(Ti), since none was found that is clearly lower by ωB97M-V.", "ωB97M-V": 33.6, "PBE0-D3(BJ)": 31.3, "r²SCAN-D4": 33.8, "LC-ωPBE-D3(BJ)": 34.5, "ωB97M-V in C-PCM": 45.8}], "agreement": {"margin": 4.0, "all methods": {"on_each_member's_sign": {"agree": 21, "disagree": 0}, "on_each_pair's_order": {"agree": 79, "disagree": 31, "too_close_to_tell": 100}}, "PBE0-D3(BJ) against ωB97M-V": {"on_each_member's_sign": {"agree": 21, "disagree": 0}, "on_each_pair's_order": {"agree": 113, "disagree": 11, "too_close_to_tell": 86}, "mean_difference": -2.25, "mean_absolute_difference_as_percent_of_the_mean_size": 19.4, "mean_absolute_difference_in_changes_between_members_as_percent_of_their_mean_size": 75.8}, "r²SCAN-D4 against ωB97M-V": {"on_each_member's_sign": {"agree": 21, "disagree": 0}, "on_each_pair's_order": {"agree": 136, "disagree": 1, "too_close_to_tell": 73}, "mean_difference": -3.31, "mean_absolute_difference_as_percent_of_the_mean_size": 14.4, "mean_absolute_difference_in_changes_between_members_as_percent_of_their_mean_size": 44.3}, "LC-ωPBE-D3(BJ) against ωB97M-V": {"on_each_member's_sign": {"agree": 21, "disagree": 0}, "on_each_pair's_order": {"agree": 124, "disagree": 2, "too_close_to_tell": 84}, "mean_difference": 3.72, "mean_absolute_difference_as_percent_of_the_mean_size": 16.2, "mean_absolute_difference_in_changes_between_members_as_percent_of_their_mean_size": 48.1}, "ωB97M-V in C-PCM against ωB97M-V": {"on_each_member's_sign": {"agree": 21, "disagree": 0}, "on_each_pair's_order": {"agree": 127, "disagree": 3, "too_close_to_tell": 80}, "mean_difference": -1.05, "mean_absolute_difference_as_percent_of_the_mean_size": 17.0, "mean_absolute_difference_in_changes_between_members_as_percent_of_their_mean_size": 73.7}}}, {"quantity": "the path's highest free energy above the separate reactants at 25 °C, in kJ/mol", "methods_and_checks": ["Each cluster is a free molecule, whose name gives the bond that breaks after a dash, or as atoms 1 and 2 of its SMILES, and one step's rate isn't a film's etch rate. The functionals' values are def2-TZVPD single points by PySCF 2.15.1, in SMD water unless another continuum is named, on B3LYP-D4's structures, which a learned potential proposed, and with B3LYP-D4's vibrations. Any CCSD(T) is Psi4 1.11's DLPNO, with MP2's correction to the basis limit and ωB97M-V's solvation. The separate reactants are the cluster alone, and the etchant with its waters, each at 1 mol/L but for water, which is pure. Every method's barrier is along the path whose top is the lowest found by ωB97M-V, though it may start from a minimum beside that path, and every method's highest free energy is on that same path, which needn't be the lowest by the other methods. These calculations missed their check against measurements. ωB97M-V's barriers are 13 kJ/mol (17%) off on average for molecules in water, and order 49 of 53 clearly different pairs rightly, but its differences are about as far off as the measured ones are large. Against films' etch rates it's 27 kJ/mol (30%) off for Si, Ge and their compounds, and 44 (54%) too low for metals' oxides. It orders only 24 of 35 clear pairs of films rightly, and wrongly makes nitride faster than silica in dilute HF, and Ge slower than Si in H₂O₂.", "A metal starts with at most four neighbours here, fewer than it has in many solids, and so may react far more easily than its film. Its levels include its uptake of water, which is taken to be fast, so they aren't like for like with a nonmetal's. It can take up only the case's own few waters, which it shares with any second metal, so it may still have too few.", {"for": ["OH⁻", "H₃O⁺ (hydrolysis)", "water, helped by NH₃"], "about": "Water's own path also runs in such a bath, so a barrier above water's doesn't mean that this etchant slows the step."}, {"for": ["two HF", "HF₂⁻ with NH₄⁺", "H₂SO₄", "HCl", "HBr"], "about": "The etchant's parts start together, and the cost of bringing them together from a dilute bath is left out."}], "members": [{"member": "water", "ωB97M-V": -7.3, "PBE0-D3(BJ)": 5.6, "r²SCAN-D4": -14.4, "LC-ωPBE-D3(BJ)": 5.3, "ωB97M-V in C-PCM": -22.5}, {"member": "OH⁻", "ωB97M-V": -48.7, "PBE0-D3(BJ)": -48.4, "r²SCAN-D4": -58.4, "LC-ωPBE-D3(BJ)": -37.9, "ωB97M-V in C-PCM": -72.4}, {"member": "H₃O⁺ (hydrolysis)", "ωB97M-V": -17.1, "PBE0-D3(BJ)": -5.4, "r²SCAN-D4": -14.8, "LC-ωPBE-D3(BJ)": -10.2, "ωB97M-V in C-PCM": -28.0}, {"member": "HF", "ωB97M-V": -24.6, "PBE0-D3(BJ)": -11.9, "r²SCAN-D4": -25.6, "LC-ωPBE-D3(BJ)": -18.3, "ωB97M-V in C-PCM": -21.4}, {"member": "F⁻", "ωB97M-V": -9.1, "PBE0-D3(BJ)": 1.9, "r²SCAN-D4": -15.1, "LC-ωPBE-D3(BJ)": 0.3, "ωB97M-V in C-PCM": -19.1}, {"member": "HF₂⁻", "ωB97M-V": -14.1, "PBE0-D3(BJ)": 7.2, "r²SCAN-D4": -20.7, "LC-ωPBE-D3(BJ)": -1.3, "ωB97M-V in C-PCM": -31.9}, {"member": "two HF", "ωB97M-V": -31.0, "PBE0-D3(BJ)": -18.0, "r²SCAN-D4": -34.7, "LC-ωPBE-D3(BJ)": -25.0, "ωB97M-V in C-PCM": -39.3}, {"member": "HF₂⁻ with NH₄⁺", "ωB97M-V": -19.9, "PBE0-D3(BJ)": -0.1, "r²SCAN-D4": -19.5, "LC-ωPBE-D3(BJ)": -15.4, "ωB97M-V in C-PCM": -29.3}, {"member": "H₃PO₄", "ωB97M-V": -34.3, "PBE0-D3(BJ)": -19.4, "r²SCAN-D4": -31.2, "LC-ωPBE-D3(BJ)": -33.7, "ωB97M-V in C-PCM": -44.7}, {"member": "H₂PO₄⁻", "ωB97M-V": -21.9, "PBE0-D3(BJ)": -6.0, "r²SCAN-D4": -20.3, "LC-ωPBE-D3(BJ)": -24.1, "ωB97M-V in C-PCM": -32.4}, {"member": "H₂SO₄", "ωB97M-V": -70.6, "PBE0-D3(BJ)": -51.0, "r²SCAN-D4": -62.3, "LC-ωPBE-D3(BJ)": -57.2, "ωB97M-V in C-PCM": -88.8}, {"member": "HCl", "ωB97M-V": -42.3, "PBE0-D3(BJ)": -28.2, "r²SCAN-D4": -35.6, "LC-ωPBE-D3(BJ)": -33.1, "ωB97M-V in C-PCM": -59.3}, {"member": "HBr", "ωB97M-V": -31.1, "PBE0-D3(BJ)": -18.1, "r²SCAN-D4": -25.9, "LC-ωPBE-D3(BJ)": -26.0, "ωB97M-V in C-PCM": -48.3}, {"member": "Cl⁻", "ωB97M-V": 18.7, "PBE0-D3(BJ)": 20.2, "r²SCAN-D4": 5.4, "LC-ωPBE-D3(BJ)": 28.2, "ωB97M-V in C-PCM": -0.3}, {"member": "NH₃", "ωB97M-V": -7.3, "PBE0-D3(BJ)": 5.9, "r²SCAN-D4": -10.9, "LC-ωPBE-D3(BJ)": 2.8, "ωB97M-V in C-PCM": -21.0}, {"member": "water, helped by NH₃", "ωB97M-V": -20.4, "PBE0-D3(BJ)": -19.9, "r²SCAN-D4": -33.1, "LC-ωPBE-D3(BJ)": -16.0, "ωB97M-V in C-PCM": -34.8}, {"member": "NH₂OH, by its O", "ωB97M-V": -16.8, "PBE0-D3(BJ)": -10.3, "r²SCAN-D4": -27.8, "LC-ωPBE-D3(BJ)": -12.8, "ωB97M-V in C-PCM": -21.7}, {"member": "HO₂⁻, keeping its O–O bond", "ωB97M-V": -46.5, "PBE0-D3(BJ)": -34.9, "LC-ωPBE-D3(BJ)": -35.5, "ωB97M-V in C-PCM": -66.1}, {"member": "H₂O₂, keeping its O–O bond", "ωB97M-V": -17.4, "PBE0-D3(BJ)": -6.0, "r²SCAN-D4": -21.6, "LC-ωPBE-D3(BJ)": -12.9, "ωB97M-V in C-PCM": -23.0}, {"member": "acetic acid", "ωB97M-V": -17.1, "PBE0-D3(BJ)": -9.7, "r²SCAN-D4": -24.6, "LC-ωPBE-D3(BJ)": -13.6, "ωB97M-V in C-PCM": -16.4}, {"member": "oxalic acid", "ωB97M-V": -33.0, "PBE0-D3(BJ)": -19.3, "r²SCAN-D4": -31.6, "LC-ωPBE-D3(BJ)": -29.4, "ωB97M-V in C-PCM": -25.3}]}, {"quantity": "the free energy of the whole reaction with the neutral reagent, between separate molecules with no explicit water at 25 °C, in kJ/mol", "methods_and_checks": ["Each cluster is a free molecule, whose name gives the bond that breaks after a dash, or as atoms 1 and 2 of its SMILES, and one step's rate isn't a film's etch rate. The functionals' values are def2-TZVPD single points by PySCF 2.15.1, in SMD water unless another continuum is named, on B3LYP-D4's structures, which a learned potential proposed, and with B3LYP-D4's vibrations. Any CCSD(T) is Psi4 1.11's DLPNO, with MP2's correction to the basis limit and ωB97M-V's solvation. The separate reactants are the cluster alone, and the etchant with its waters, each at 1 mol/L but for water, which is pure.", "Against eight measured equilibria, ωB97M-V's net reactions are 28 kJ/mol (109%) too favourable for the four in which HF replaces a borate's OH, and 6 (47%) off on average for the rest.", {"for": ["HF"], "about": "Against the NBS tables (Wagman et al., J. Phys. Chem. Ref. Data 11, Suppl. 2, 1982), ωB97M-V in SMD hydrates a lone HF 14 kJ/mol (43%) too weakly, and a water 4 kJ/mol (16%) too strongly, which by itself makes the side with HF too high."}], "members": [{"member": "water", "note": "The form of [OH][Ti]([OH])([OH])[NH][Ti]([OH])([OH])[OH] that is used has NH₂(Ti)(Ti) and O(Ti) in place of the named form's NH(Ti)(Ti) and OH(Ti), since none was found that is clearly lower by ωB97M-V. The form of [NH2][Ti]([OH])([OH])[OH] that is used has NH₃(Ti) and O(Ti) in place of the named form's NH₂(Ti) and OH(Ti), since none was found that is clearly lower by ωB97M-V.", "ωB97M-V": -76.1, "PBE0-D3(BJ)": -71.9, "r²SCAN-D4": -77.0, "LC-ωPBE-D3(BJ)": -73.9, "CCSD(T)": -69.2, "ωB97M-V in C-PCM": -82.9}, {"member": "HF", "note": "The form of [OH][Ti]([OH])([OH])[NH][Ti]([OH])([OH])[OH] that is used has NH₂(Ti)(Ti) and O(Ti) in place of the named form's NH(Ti)(Ti) and OH(Ti), since none was found that is clearly lower by ωB97M-V. The form of [NH2][Ti]([OH])([OH])[OH] that is used has NH₃(Ti) and O(Ti) in place of the named form's NH₂(Ti) and OH(Ti), since none was found that is clearly lower by ωB97M-V.", "ωB97M-V": -124.3, "PBE0-D3(BJ)": -119.4, "r²SCAN-D4": -127.7, "LC-ωPBE-D3(BJ)": -125.2, "CCSD(T)": -113.6, "ωB97M-V in C-PCM": -127.6}, {"member": "H₃PO₄", "note": "The form of [OH][Ti]([OH])([OH])[NH][Ti]([OH])([OH])[OH] that is used has NH₂(Ti)(Ti) and O(Ti) in place of the named form's NH(Ti)(Ti) and OH(Ti), since none was found that is clearly lower by ωB97M-V. The form of [NH2][Ti]([OH])([OH])[OH] that is used has NH₃(Ti) and O(Ti) in place of the named form's NH₂(Ti) and OH(Ti), since none was found that is clearly lower by ωB97M-V.", "ωB97M-V": -87.3, "PBE0-D3(BJ)": -86.1, "r²SCAN-D4": -88.6, "LC-ωPBE-D3(BJ)": -88.7, "CCSD(T)": -84.5, "ωB97M-V in C-PCM": -87.7}, {"member": "H₂SO₄", "note": "The form of [OH][Ti]([OH])([OH])[NH][Ti]([OH])([OH])[OH] that is used has NH₂(Ti)(Ti) and O(Ti) in place of the named form's NH(Ti)(Ti) and OH(Ti), since none was found that is clearly lower by ωB97M-V. The form of [NH2][Ti]([OH])([OH])[OH] that is used has NH₃(Ti) and O(Ti) in place of the named form's NH₂(Ti) and OH(Ti), since none was found that is clearly lower by ωB97M-V.", "ωB97M-V": -97.6, "PBE0-D3(BJ)": -94.6, "r²SCAN-D4": -97.3, "LC-ωPBE-D3(BJ)": -99.6, "CCSD(T)": -93.3, "ωB97M-V in C-PCM": -96.9}, {"member": "HCl", "note": "The form of [OH][Ti]([OH])([OH])[NH][Ti]([OH])([OH])[OH] that is used has NH₂(Ti)(Ti) and O(Ti) in place of the named form's NH(Ti)(Ti) and OH(Ti), since none was found that is clearly lower by ωB97M-V. The form of [NH2][Ti]([OH])([OH])[OH] that is used has NH₃(Ti) and O(Ti) in place of the named form's NH₂(Ti) and OH(Ti), since none was found that is clearly lower by ωB97M-V.", "ωB97M-V": -110.3, "PBE0-D3(BJ)": -110.8, "r²SCAN-D4": -114.1, "LC-ωPBE-D3(BJ)": -106.7, "CCSD(T)": -109.5, "ωB97M-V in C-PCM": -112.0}, {"member": "HBr", "note": "The form of [OH][Ti]([OH])([OH])[NH][Ti]([OH])([OH])[OH] that is used has NH₂(Ti)(Ti) and O(Ti) in place of the named form's NH(Ti)(Ti) and OH(Ti), since none was found that is clearly lower by ωB97M-V. The form of [NH2][Ti]([OH])([OH])[OH] that is used has NH₃(Ti) and O(Ti) in place of the named form's NH₂(Ti) and OH(Ti), since none was found that is clearly lower by ωB97M-V.", "ωB97M-V": -111.7, "PBE0-D3(BJ)": -113.4, "r²SCAN-D4": -115.6, "LC-ωPBE-D3(BJ)": -108.4, "CCSD(T)": -113.5, "ωB97M-V in C-PCM": -112.9}, {"member": "NH₃", "note": "The form of [OH][Ti]([OH])([OH])[NH][Ti]([OH])([OH])[OH] that is used has NH₂(Ti)(Ti) and O(Ti) in place of the named form's NH(Ti)(Ti) and OH(Ti), since none was found that is clearly lower by ωB97M-V. The form of [NH2][Ti]([OH])([OH])[OH] that is used has NH₃(Ti) and O(Ti) in place of the named form's NH₂(Ti) and OH(Ti), since none was found that is clearly lower by ωB97M-V.", "ωB97M-V": -60.9, "PBE0-D3(BJ)": -57.9, "r²SCAN-D4": -58.8, "LC-ωPBE-D3(BJ)": -65.0, "CCSD(T)": -88.4, "ωB97M-V in C-PCM": -56.2}, {"member": "NH₂OH, by its O", "note": "The form of [OH][Ti]([OH])([OH])[NH][Ti]([OH])([OH])[OH] that is used has NH₂(Ti)(Ti) and O(Ti) in place of the named form's NH(Ti)(Ti) and OH(Ti), since none was found that is clearly lower by ωB97M-V. The form of [NH2][Ti]([OH])([OH])[OH] that is used has NH₃(Ti) and O(Ti) in place of the named form's NH₂(Ti) and OH(Ti), since none was found that is clearly lower by ωB97M-V.", "ωB97M-V": -100.0, "PBE0-D3(BJ)": -100.5, "r²SCAN-D4": -110.5, "LC-ωPBE-D3(BJ)": -102.0, "CCSD(T)": -98.9, "ωB97M-V in C-PCM": -106.1}, {"member": "H₂O₂, keeping its O–O bond", "note": "The form of [OH][Ti]([OH])([OH])[NH][Ti]([OH])([OH])[OH] that is used has NH₂(Ti)(Ti) and O(Ti) in place of the named form's NH(Ti)(Ti) and OH(Ti), since none was found that is clearly lower by ωB97M-V. The form of [NH2][Ti]([OH])([OH])[OH] that is used has NH₃(Ti) and O(Ti) in place of the named form's NH₂(Ti) and OH(Ti), since none was found that is clearly lower by ωB97M-V.", "ωB97M-V": -76.8, "PBE0-D3(BJ)": -71.7, "r²SCAN-D4": -86.7, "LC-ωPBE-D3(BJ)": -71.2, "CCSD(T)": -76.2, "ωB97M-V in C-PCM": -84.4}, {"member": "acetic acid", "note": "The form of [OH][Ti]([OH])([OH])[NH][Ti]([OH])([OH])[OH] that is used has NH₂(Ti)(Ti) and O(Ti) in place of the named form's NH(Ti)(Ti) and OH(Ti), since none was found that is clearly lower by ωB97M-V. The form of [NH2][Ti]([OH])([OH])[OH] that is used has NH₃(Ti) and O(Ti) in place of the named form's NH₂(Ti) and OH(Ti), since none was found that is clearly lower by ωB97M-V.", "ωB97M-V": -66.1, "PBE0-D3(BJ)": -62.6, "r²SCAN-D4": -67.7, "LC-ωPBE-D3(BJ)": -64.7, "CCSD(T)": -61.9, "ωB97M-V in C-PCM": -71.0}, {"member": "oxalic acid", "note": "The form of [OH][Ti]([OH])([OH])[NH][Ti]([OH])([OH])[OH] that is used has NH₂(Ti)(Ti) and O(Ti) in place of the named form's NH(Ti)(Ti) and OH(Ti), since none was found that is clearly lower by ωB97M-V. The form of [NH2][Ti]([OH])([OH])[OH] that is used has NH₃(Ti) and O(Ti) in place of the named form's NH₂(Ti) and OH(Ti), since none was found that is clearly lower by ωB97M-V.", "ωB97M-V": -78.4, "PBE0-D3(BJ)": -76.2, "r²SCAN-D4": -80.3, "LC-ωPBE-D3(BJ)": -78.4, "CCSD(T)": -73.2, "ωB97M-V in C-PCM": -82.8}], "agreement": {"margin": 4.0, "all methods": {"on_each_member's_sign": {"agree": 11, "disagree": 0}, "on_each_pair's_order": {"agree": 42, "disagree": 5, "too_close_to_tell": 8}}, "PBE0-D3(BJ) against ωB97M-V": {"on_each_member's_sign": {"agree": 11, "disagree": 0}, "on_each_pair's_order": {"agree": 50, "disagree": 0, "too_close_to_tell": 5}, "mean_difference": 2.22, "mean_absolute_difference_as_percent_of_the_mean_size": 3.0, "mean_absolute_difference_in_changes_between_members_as_percent_of_their_mean_size": 11.2}, "r²SCAN-D4 against ωB97M-V": {"on_each_member's_sign": {"agree": 11, "disagree": 0}, "on_each_pair's_order": {"agree": 48, "disagree": 0, "too_close_to_tell": 7}, "mean_difference": -3.16, "mean_absolute_difference_as_percent_of_the_mean_size": 4.0, "mean_absolute_difference_in_changes_between_members_as_percent_of_their_mean_size": 17.9}, "LC-ωPBE-D3(BJ) against ωB97M-V": {"on_each_member's_sign": {"agree": 11, "disagree": 0}, "on_each_pair's_order": {"agree": 49, "disagree": 0, "too_close_to_tell": 6}, "mean_difference": 0.518, "mean_absolute_difference_as_percent_of_the_mean_size": 2.7, "mean_absolute_difference_in_changes_between_members_as_percent_of_their_mean_size": 14.4}, "CCSD(T) against ωB97M-V": {"on_each_member's_sign": {"agree": 11, "disagree": 0}, "on_each_pair's_order": {"agree": 44, "disagree": 4, "too_close_to_tell": 7}, "mean_difference": 0.664, "mean_absolute_difference_as_percent_of_the_mean_size": 6.7, "mean_absolute_difference_in_changes_between_members_as_percent_of_their_mean_size": 37.4}, "ωB97M-V in C-PCM against ωB97M-V": {"on_each_member's_sign": {"agree": 11, "disagree": 0}, "on_each_pair's_order": {"agree": 49, "disagree": 0, "too_close_to_tell": 6}, "mean_difference": -2.82, "mean_absolute_difference_as_percent_of_the_mean_size": 4.2, "mean_absolute_difference_in_changes_between_members_as_percent_of_their_mean_size": 17.8}}}]}